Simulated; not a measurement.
{"formula": "Mg2Ga2Al3", "space_group": "Cmmm", "property": "optical response and colour of a metal", "method": {"name": "r²SCAN", "program": "dft", "known_error": "In our tests on 21 metals, its reflectance near 633 nm missed the measured one by 4 percentage points in the median, but by 19 to 28 in copper, TiN and AuAl₂, and in an earlier test by 38 in VN."}, "notes": ["The spectrum is that of independent particles, without local fields or spin–orbit coupling. The free electrons' damping isn't calculated, but taken as 0.1 eV. The transitions between bands are smeared by 0.1 eV, and their lifetimes, which would smooth peaks and dips, are left out.", "A reflectance is a flat surface's at normal incidence, and the colour is that of its mirror reflection in daylight. They and ε are means over polarisations. The film is free-standing and has that mean ε, and the sunlight is AM1.5G. The sphere is far smaller than the wavelength, and a value for a range is a mean over photon energy.", "The lowest plasmon is taken as the first energy at which ε₁ rises through zero with an ε₂ under 2, or under 5 if that zero is sharp. The strongest peak of energy loss can lie far higher. Over 8 eV ε₁ often grazes zero, so the plasmon can be many eV wide, and another zero could have counted. Its energy hasn't been tested against measurement."], "structure": {"cell": {"a": 4.117, "b": 19.847, "c": 3.014}, "sites": [["Mg", "4i", 0, 0.1487, 0], ["Ga", "4j", 0, 0.2905, 0.5], ["Al", "2a", 0, 0, 0], ["Al", "4j", 0, 0.4315, 0.5]], "relaxed_in": "r²SCAN", "starting_structure": "a calculated one from the Alexandria database"}, "values": {"unscreened_plasma_energy_of_free_electrons_eV": 8.73, "least_unscreened_plasma_energy_over_polarisations_eV": 8.28, "polarisation_of_plasmon_and_onset": "along c", "lowest_plasmon_eV": 14.15, "interband_onset_eV": null, "reflectance_percent": {"450 nm": 84, "550 nm": 85, "633 nm": 83, "650 nm": 84}, "permittivity_at_633_nm": {"ε1": -35, "ε2": 24}, "interband_ε2": {"0.5 eV": 166, "0.75 eV": 105, "1 eV": 67, "1.25 eV": 45, "1.5 eV": 34, "2 eV": 23, "3 eV": 9.3, "5 eV": 2.0}, "plasmonic_quality_−ε1/ε2_at_633_nm": 1.5, "colour_CIELAB": {"L*": 93, "a*": -1, "b*": 0, "C*": 1}, "sunlight_absorbed_by_an_opaque_piece_percent": 14, "daylight_through_a_10_nm_film_percent": 11, "width_of_hyperbolic_range_eV": 0.0, "absorption_of_a_small_sphere_in_water_um2_per_um3": {"400 to 700 nm": 5.0, "700 to 1350 nm": 1.3}, "mean_interband_ε2_from_800_to_2500_nm": 76}, "ground_state": {"method": "r²SCAN", "program": "dft", "energy_above_hull_meV_per_atom": 73, "magnetic_order": "none"}, "notes_on_the_results": {"notes": ["The free electrons' plasma energy is 8.73 eV (8.6 along a, 8.3 along b and 9.3 along c). The plasmon is given for light polarised along c, where the crystal conducts best. With the transitions between bands, the lowest plasmon lies at 14.15 eV, where that polarisation's ε₁ rises through zero and ε₂, with the free electrons' part, is 0.07.", "For light polarised along c, the ε₂ of the transitions between bands is already over 1 at 0.3 eV, the lowest energy that is looked at, so no onset is given. A clear window, in which it stays under 1 just above the plasmon, is looked for only where the plasmon lies under 5 eV.", "At 633 nm, by axis, ε is −18 + 30i along a, −45 + 28i along b and −41 + 13i along c. Depending on the polarisation, it reflects 72% along a, 86% along b and 91% along c, a contrast of 19 points.", "The absorption of a small sphere of it in water has no strong, clear peak between 0.5 and 5 eV, but rises to 51 μm² per μm³ by 5 eV. The sphere's plasmon needs ε₁ near −3.5 and a small ε₂."]}, "run_times": {"this_property": ["r²SCAN single point with independent-particle optics (7 atoms, 576 k-points, 68 bands, k·p interpolation between the k-points): 2.1 min on 4 vCPUs (Intel Xeon)."]}}